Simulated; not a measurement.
{"formula": "VCoRhZn", "space_group": "P4mm", "property": "orbital make-up of the electronic states", "method": {"name": "r²SCAN, with Löwdin's projections of the states", "program": "our DFT code", "known_error": "In our tests on 61 crystals, our DFT code and VASP agreed within 0.05 eV on a centre and 1 point on a share nine times in ten, but another choice of orbitals often changes a share by 10 to 60% of itself, and typically moves a centre by 0.1 eV, or by 0.3 for an early metal's d and 0.7 for a metal's p."}, "notes": ["Our DFT code projects the states on free atoms' orbitals, made orthogonal by Löwdin's method, and our own script averages over energy, so counts and shares are approximate.", "A shell's centre is the mean energy of the middle 80% of its filled states, over all its element's atoms, and its marks are the means around their 10% and 90% points. Its count includes its share of the bonds, so a formally empty shell has one too.", "In our tests against measurement (in arXiv:1505.05245 and arXiv:2007.11150), r²SCAN put the d states of Zn and Cd 1.6 to 3.2 eV too high.", "Energies are from the Fermi level, and states are counted down to −12 eV, or −17 for V 3d and Zn 3d. A shell may have gaps between its marks, so its centre is a mean and needn't be a level. Weight in a distant band can pull a mark far out, and the centre too.", "Densities of states are of both spins, and are converged to about 5%, except beside narrow peaks and in dips. Those at the Fermi level are averaged over about 0.1 eV, so beside a steep edge they take in its tail.", "The rest of the states lies in shells that aren't named, such as most elements' outer s, or in no orbital, as between the atoms. Most metals' empty p shells aren't projected on, so their neighbours' counts and shares take in part of that weight.", "The remaining notes are on the crystal's structure and ground state.", "r²SCAN puts the magnetic metals Cr, Fe and Co too low in energy beside many of their compounds, so one that has been made can seem unstable, most of all where that element is among its competing phases.", "r²SCAN can give a metal moments that are too large, or that the real one lacks, and can choose the wrong order."], "caution": "The crystal's structure or ground state is in some doubt; see the notes after the results.", "values": {"filled_shells": {"V 3d": {"electrons_per_atom": 3.9, "centre_eV": -2.56, "lower_mark_eV": -4.7, "upper_mark_eV": -0.4}, "Co 3d": {"electrons_per_atom": 7.8, "centre_eV": -2.51, "lower_mark_eV": -4.2, "upper_mark_eV": -1.0}, "Rh 4d": {"electrons_per_atom": 8.4, "centre_eV": -3.21, "lower_mark_eV": -5.2, "upper_mark_eV": -1.3}, "Zn 3d": {"electrons_per_atom": 10.0, "centre_eV": -7.31, "lower_mark_eV": -7.6, "upper_mark_eV": -6.5}}, "states_at_the_fermi_level_per_eV_per_atom": 0.58, "mean_states_per_eV_per_atom_in_ranges_from_the_fermi_level": {"−1.5 to 0 eV": 0.79, "−0.3 to 0 eV": 0.63, "0 to 0.3 eV": 0.71, "0 to 1.5 eV": 1.08}, "shares_at_the_fermi_level_percent": {"V 3d": 43, "Rh 4d": 24, "Co 3d": 19, "Zn 3d": 1, "the rest": 14}, "states_at_the_fermi_level_per_eV_per_atom_of_its_element": {"V 3d": 0.99, "Co 3d": 0.43, "Rh 4d": 0.56, "Zn 3d": 0.013}}, "structure": {"cell": {"a": 2.935, "c": 5.902}, "sites": [["V", "1a", 0, 0, 0], ["Co", "1b", 0.5, 0.5, 0.2307], ["Rh", "1b", 0.5, 0.5, 0.7516], ["Zn", "1a", 0, 0, 0.4745]], "relaxed_in": "r²SCAN", "starting_structure": "a calculated one from the Alexandria database"}, "ground_state": {"method": "r²SCAN", "program": "our DFT code", "energy_above_hull_meV_per_atom": 37, "magnetic_order": "antiferromagnetic"}, "notes_on_the_results": {"notes": ["Within 1.5 eV of the Fermi level the density of states, per eV and atom and averaged over about 0.1 eV, is highest (1.63) at +1.15 eV. Within 1.5 eV of the Fermi level it is lowest (0.43) at −0.45 eV.", "The remaining notes are on the crystal's structure and ground state.", "In its magnetic order, a distortion strains the crystal by up to 0.3%, which is averaged out in the structure that is given."]}, "run_times": {"this_property": ["Our DFT code, r²SCAN single point with density of states (8 atoms, 432 k-points, 2,662-point k-mesh for the density of states, spin-polarised): 92 s on 16 vCPUs (AMD EPYC)."]}}